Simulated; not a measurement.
{"compound": "C2H8ClNOSi", "formula": "C2H8ClNOSi", "g_per_mol": 125.6, "smiles": "C[N+]1(C)O[SiH2-]1Cl", "crystal": "The start is a measured structure (at 293 K, Norbert W. Mitzel and Udo Losehand, 1998, doi:10.1021/ja980933j; COD 4116791). As it's used here, it's in P-1 and is made of molecules, with 2 C2H8ClNOSi in a primitive cell.", "method": "Plane-wave PAW DFT in VASP 6.6.1, at 520 eV, without spin–orbit coupling. rev-vdW-DF2 relaxed the crystal, with its cell and in its starting symmetry unless a mode at Γ proved clearly unstable, and the free molecule. r²SCAN-D4, r²SCAN+rVV10 and, in all but the dearest crystals, PBE0-D4 are single points on those structures. The compound is taken to stay this crystal and to evaporate whole: melting, other crystal forms, the loss of a ligand and decomposition weren't calculated, so a value doesn't show that it can be sublimed. Each molecule is in a cube that keeps it over 9 Å from its images, with a dipole correction. The crystal's k-mesh is 3×3×2 for its energies, in a primitive cell of 5.7×6.5×8.7 Å. PBE0's exact exchange is cut off at 7 Å in both phases. No larger or smaller molecule was tried in the vapour. Every method shares rev-vdW-DF2's harmonic vibrations. The crystal has no thermal expansion or disorder, which overstates the entropy of sublimation and the pressure. The gas is ideal, with one conformer and any mirror image. Above its melting point the real pressure is the liquid's, which is lower. The vibrations come from finite differences, of 0.015 Å in the gas and 0.015 Å in the crystal, in a cell of 140 atoms at one k-point, with Phonopy and no dipole–dipole correction. Imaginary modes count as real, and none as under 8 cm⁻¹. By our own approximation, each group that can turn has a weak further spring, so that its entropy tends to a free rotor's and doesn't grow without limit.", "known_errors": ["In a check against measurements, rev-vdW-DF2 met our marks for enthalpies and temperatures, but missed our mark for changes between like compounds. They're mostly halides, carbonyls, cyclopentadienyls and β-diketonates, with no amide or alkoxide. Some vibrations, single points and gases' shapes were redone after its first scores.", "On 69 measured crystals the enthalpy's mean error was 13% in rev-vdW-DF2, 13% in r²SCAN-D4, 19% in r²SCAN+rVV10 and 11% in PBE0-D4, with biases of +8%, +3%, +17% and +3%. Part of that is the measurements', as two of one compound differ by 13% on average, in the 39 that have several. In rev-vdW-DF2 the change between 92 like pairs was off by 14 kJ/mol (81% of its mean size), with the right sign in 40 of the 53 changes of 10 kJ/mol or more.", "On 29, the kelvins at which a measured pressure is reached were off by 8%, 12%, 8% and 12%, in that order of methods, and the pressures by a mean 1.0, 1.6, 1.0 and 1.7 powers of ten. For the 16 metal-organics, hypothetical packings included, log10 of the calculated pressure over the measured one averaged +1.2, +1.9, +0.1 and +2.4, and 9 M(acac)3's entropies of sublimation were 12 to 20% too high, which r²SCAN+rVV10's high enthalpies offset.", "Hypothetical packings were off by 24% in 25 enthalpies and 15% in 6 temperatures, in rev-vdW-DF2. The worst temperature, ZrBr4's, was off by -44%.", "A second DFT program, our DFT code, repeated 44 early crystals' static energies on the same structures. It differed by a mean 1.5% in r²SCAN+rVV10, but was always lower in rev-vdW-DF2: by 4 to 7% for compounds with carbon, and by up to 18% for halides.", "In small crystals, 680 eV (six tested) or finer grids (five) moved the static energies by 0.6% at most. Another 3 Å on the least vacuum and the mesh's least repeat (eleven) moved them by up to 0.3%, or 2% in SbI3. A larger cell for the vibrations moved six crystals' entropies by up to 1.6%, and their lowest optical modes by up to 7%, but in 39 whose first cell had forces of over 0.04 eV/Å it moved the entropy by up to 6%, and in 17 of those a low mode by 10 to 58%. ", "For a random 30 early molecules of over 35 atoms, a longer search of the gas's shapes, from another seed, gained at most 0.6 kJ/mol (0.3% of the static energy). "], "spin": {"net_unpaired_electrons": "0", "about": "No other spin of the crystal's own molecule was calculated."}, "sublimation": [{"change": "C2H8ClNOSi, crystal → C2H8ClNOSi, gas", "static_energy_kJ_per_mol": {"rev-vdW-DF2": 69.6, "r²SCAN-D4": 63.4, "r²SCAN+rVV10": 70.5, "PBE0-D4": 62.4, "range": "8.1 kJ/mol, 12% of their mean size"}, "enthalpy_at_298_K_kJ_per_mol": {"rev-vdW-DF2": 64.0, "r²SCAN-D4": 57.8, "r²SCAN+rVV10": 64.9, "PBE0-D4": 56.8, "range": "8.1 kJ/mol, 13% of their mean size"}, "entropy_at_298_K_and_1_bar_J_per_mol_K": 190, "zero_point_change_kJ_per_mol": -4.0}], "vapour_pressure_over_the_crystal": {"°C": [-50, 0, 25, 50], "log10_Pa": {"r²SCAN-D4": [1.4, 3.9, 4.8, 5.6], "r²SCAN+rVV10": [-0.3, 2.5, 3.6, 4.4], "PBE0-D4": [1.6, 4.1, 5.0, 5.7]}, "K_at_which_it_is_133_Pa_(1_Torr)": {"rev-vdW-DF2": 261, "r²SCAN-D4": 236, "r²SCAN+rVV10": 265, "PBE0-D4": 232, "range": "33 K, 13% of their mean size"}}, "parts_of_the_first_static_energy_kJ_per_mol": {"parting_the_rigid_molecules_in_rev-vdW-DF2": 76.9, "their_relaxing_in_the_gas_in_rev-vdW-DF2": -7.4, "the_D4_term_of_r²SCAN-D4": 31.0, "the_D4_term_of_PBE0-D4": 56.1}, "in_rev-vdW-DF2": {"mean_bonds_Å": {"measured": {"Si–Cl": 2.108, "Si–O": 1.668, "Si–N": 2.028}, "relaxed_crystal": {"Si–Cl": 2.139, "Si–O": 1.697, "Si–N": 2.025}, "gas": {"Si–Cl": 2.079, "Si–O": 1.681, "Si–N": 2.223}}, "crystal": {"density_g_per_cm3": 1.38, "short_contacts_between_molecules_Å": {"Cl···Si": 3.71, "Si···H": 3.13, "Cl···H": 2.77}, "lowest_optical_modes_at_Γ_cm-1": "53 56 61 65 80 84 87 97 113 121 133 175", "space_group": "P-1", "hall_symbol": "-P 1", "cell_Å_and_degrees": [5.657, 6.459, 8.696, 101.1, 102.275, 94.562], "fractional_sites": "Cl 0.2856 0.4075 0.6384; Si 0.9414 0.2988 0.6789; O 0.0346 0.1754 0.8327; N 0.7613 0.1489 0.8123; C 0.7061 0.2596 0.9610; C 0.6715 0.9223 0.7684; H 0.7742 0.4295 0.9841; H 0.5064 0.2422 0.9430; H 0.7883 0.1906 0.0635; H 0.4709 0.9072 0.7438; H 0.7251 0.8488 0.6583; H 0.7424 0.8432 0.8673; H 0.8460 0.5028 0.7247; H 0.8203 0.1549 0.5223"}, "gas": {"C2H8ClNOSi": {"search": "The learned potential OrbMol-v2 relaxed 16 shaken starts, with any groups turned, and no other isomer tried. DFT relaxed the shape that it has in the crystal's start, and the potential's lowest. They ended within 0.3 kJ/mol.", "dipole_D": 4.14, "symmetry_within_0.3_Å": {"symmetry_number": 1}, "lowest_modes_cm-1": "89 100 167 182 236 264 396 425 440 494 640 744", "structure_Å": "Cl 0.776 1.714 -1.600; Si -0.097 0.806 0.055; O 0.175 -0.835 -0.187; N -0.536 -1.109 1.095; C 0.423 -1.774 1.969; C -1.684 -1.945 0.764; H 0.786 -2.718 1.524; H 1.273 -1.104 2.150; H -0.077 -1.984 2.926; H -1.368 -2.893 0.292; H -2.229 -2.159 1.695; H -2.345 -1.398 0.081; H 0.618 1.336 1.243; H -1.538 1.161 0.010"}}}, "notes_on_the_results": {"doubts": ["In the gas Si–N is over 6% from the crystal's length, so the molecule's own bonding changes as it leaves."]}, "run_times": ["r²SCAN single point on a molecule, to choose its spin, in VASP (14 atoms): 43 s on 16 vCPUs (AMD EPYC).", "rev-vdW-DF2 relaxation of a crystal and its cell in VASP (28 atoms): 214 s on 16 vCPUs (AMD EPYC).", "rev-vdW-DF2 force constants of a crystal by finite differences in VASP (140 atoms): 4,930 s on 16 vCPUs (AMD EPYC).", "phonons and free energies from the force constants, in Phonopy (28 atoms): 3 s on 4 vCPUs (Intel Xeon).", "single points on a crystal, up to r²SCAN+rVV10, in VASP (28 atoms): 87 s on 16 vCPUs (AMD EPYC).", "single points on a crystal, up to PBE0, in VASP (28 atoms): 444 s on 16 vCPUs (AMD EPYC).", "rev-vdW-DF2 single point on a molecule in its crystal's shape, in VASP (14 atoms): 161 s on 16 vCPUs (AMD EPYC).", "a search of a molecule's shapes, with the learned potential OrbMol-v2 (14 atoms): 16 s on 8 vCPUs (AMD EPYC).", "rev-vdW-DF2 relaxation of a molecule in VASP, 2 runs (14 atoms): 188 to 259 s each on 16 vCPUs (AMD EPYC).", "rev-vdW-DF2 force constants of a molecule by finite differences in VASP (14 atoms): 1,399 s on 16 vCPUs (AMD EPYC).", "single points on a molecule, up to r²SCAN+rVV10, in VASP (14 atoms): 119 s on 16 vCPUs (AMD EPYC).", "single points on a molecule, up to PBE0, in VASP (14 atoms): 75 s on 16 vCPUs (AMD EPYC)."]}